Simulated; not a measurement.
{"material": "amorphous Tm₁O₁.₂₉N₀.₁₄ on Ge", "family": "amorphous insulators on silicon, germanium and other cubic channels", "design": {"channel": "Ge", "host": "Tm", "guest": null, "share": 0.5, "nitrogen": 0.1}, "what": "band alignment of amorphous Tm₁O₁.₂₉N₀.₁₄ and Ge(001), as the mean of 10 stacks", "method": "A stack is periodic, with two abrupt interfaces on Ge(001), and has no native oxide, interlayer, hydrogen or fixed charge. The insulator has just enough extra anions to take the electrons of the faces' cut bonds. The insulator was melted and quenched between the faces by the learned potential PET-MAD, with every mass set to 25 u, under restraints that keep the channel whole, its back bonds free of anions, the anions apart and the film unpolarised. Then r²SCAN relaxed it for up to about eight steps at one k-point, with the channel's inner planes held, and lined up the two sides by the potentials at their atoms. The insulator's edges are medians over 6 cells of the glass alone, which PET-MAD quenched and r²SCAN relaxed. They are from PBE0 with 1/ε∞ of exact exchange, in one snapshot of PET-MAD's zero-point and 300 K vibrations. The channel's edges are HSE06's at r²SCAN's lattice, with the valence edge raised as spin–orbit coupling raises r²SCAN's. The code is our DFT code, but for the channel's lattice and spin–orbit shift and the glass's ε∞, which are VASP's. The optical permittivity is from r²SCAN in VASP.", "check_against_measurements": {"summary": "This method failed its check, against internal photoemission from one group on 12 channels and photoemission from seven groups on silicon. Between channels, a change in the insulator's conduction edge over the channel's valence edge was 0.68 eV off (root mean square), where 0.5 was allowed and predicting no change gives 0.70. A change of insulator was 0.69 eV off for electrons, against 0.64, and 0.87 for holes, against 0.92. Without silica, both were about twice as far off as predicting no change. Against internal photoemission, the conduction edges of insulators other than silica lay 0.5 eV too low on silicon, on average, and 0.5 eV too high on germanium. Barriers for holes were 0.7 eV too high on average, and Al₂O₃'s and HfO₂'s on silicon 0.9 to 2.3 eV too high. Nine of the alloy channels weren't compared, SiGe among them. The channel's gap, which the barrier for electrons subtracts, is unchecked, as are the density, the permittivity and the bonds.", "properties": {}}, "known_limit": "Where our DFT code holds a lanthanide's 4f shell in the core, it uses pslibrary's PAW files with an added f projector. That projector was set by agreement with VASP, so a repeat in VASP isn't wholly independent.", "caveats": ["The potential feels no long-range field, and it sets where the ions near the interface end up, and so the interface's dipole. Melting eight pairs again in r²SCAN moved their mean barriers by up to 0.7 eV, and the standard errors leave that out.", "A stack has a gap if r²SCAN gives it over 0.3 eV at its one k-point. The others are averaged in, and the mean is unsound if they are the majority.", "The learned potential treated Tm as Lu. DFT has Tm with its 4f shell in the core, so the edges leave out any 4f levels.", "By our own rule, a cell is partly crystallised if its cations' strongest Bragg peak is over half a perfect crystal's. Glassy ones have 0.15 to 0.4 of it, and some lie between.", "The hybrid's gaps of these glasses can miss those of real films by about 2 eV either way. Silica's is 9.9 eV against a measured 8.9 (Afanas'ev and Stesmans, 2000)."], "percent_of_stacks_with_a_gap": 50.0, "channel_gap_ev": 0.618, "values": {"electron_barrier_ev": 2.286, "hole_barrier_ev": 1.475, "insulator_gap_ev": 4.379, "density_g_cm3": 9.096, "optical_permittivity": 4.066}, "standard_errors_of_sampling": {"electron_barrier_ev": 0.163, "hole_barrier_ev": 0.129, "insulator_gap_ev": 0.141, "density_g_cm3": 0.038, "optical_permittivity": 0.019}, "standard_deviation_between_stacks_ev": 0.37, "with_the_glass_edges_from": {"r2scan": {"electron_barrier_ev": 1.778, "hole_barrier_ev": 0.636}, "hse06": {"electron_barrier_ev": 2.067, "hole_barrier_ev": 1.122}, "dielectric_dependent_pbe0_at_rest": {"electron_barrier_ev": 2.39, "hole_barrier_ev": 1.486}}, "partly_crystallised_but_counted_with_the_rest": {"stacks": "2 of 10", "cells_of_the_glass": "0 of 6"}, "definitions": "The barrier for holes is the channel's valence edge less the insulator's, and that for electrons is the insulator's conduction edge less the channel's. By our own rule, the glass's valence edge passes over one filled level for every 20 anions, which in oxides usually puts it 0.2 to 0.7 eV under the highest, and with nitrogen can put it further. Its conduction edge passes over up to as many empty levels that are spread over fewer than ten atoms.", "run_times": ["r²SCAN and HSE06 on the channel's crystal in our DFT code (8 atoms): 44 s on 16 vCPUs (Intel Xeon).", "melt, quench and vibrations of the glass with PET-MAD, 6 runs (102 atoms): 1,626 to 2,265 s each on 4 vCPUs (AMD EPYC).", "r²SCAN relaxation of the glass in our DFT code, 6 runs (102 atoms): 240 to 952 s each on 16 vCPUs (AMD EPYC, Intel Xeon).", "levels of the glass in our DFT code, once with HSE06 and twice with dielectric-dependent PBE0, 6 runs (102 atoms): 268 to 983 s each on 16 vCPUs (AMD EPYC, Intel Xeon).", "melt and quench of the insulator on the channel with PET-MAD, 10 runs (227 atoms): 635 to 1,503 s each on 16 vCPUs (AMD EPYC, Intel Xeon).", "r²SCAN relaxation of the stack in our DFT code, 10 runs (227 atoms): 363 to 1,202 s each on 16 vCPUs (AMD EPYC, Intel Xeon)."]}